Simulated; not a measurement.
{"formula": "Ba5Te4Se", "space_group": "Immm", "property": "orbital make-up of the electronic states", "method": {"name": "r²SCAN+rVV10, with Löwdin's projections of the states", "program": "our DFT code", "known_error": "In our tests on 61 crystals, our DFT code and VASP agreed within 0.05 eV on a centre and 1 point on a share nine times in ten, but another choice of orbitals often changes a share by 10 to 60% of itself, and typically moves a centre by 0.1 eV, or by 0.3 for an early metal's d and 0.7 for a metal's p."}, "notes": ["Our DFT code projects the states on free atoms' orbitals, made orthogonal by Löwdin's method, and our own script averages over energy, so counts and shares are approximate.", "A shell's centre is the mean energy of the middle 80% of its filled states, over all its element's atoms, and its marks are the means around their 10% and 90% points. Its count includes its share of the bonds, so a formally empty shell has one too.", "Energies are from the valence-band top, and states are counted down to −17 eV. A shell may have gaps between its marks, so its centre is a mean and needn't be a level. Weight in a distant band can pull a mark far out, and the centre too.", "The shares of the highest filled and the lowest empty state are means over any states that are degenerate with them. Those within 0.3 eV can differ, since a flatter band nearby can outweigh that state.", "The rest of the states lies in shells that aren't named, such as most elements' outer s, or in no orbital, as between the atoms. Most metals' empty p shells aren't projected on, so their neighbours' counts and shares take in part of that weight.", "The empty d shell of Ba is projected on for the shares, and not for the counts.", "The d shell of Ba is wide enough to take in part of the neighbours' states, so its weight in the filled states can be too high.", "These states are calculated without spin–orbit coupling, which would split Ba 5p, Se 4p and Te 5p.", "The remaining notes are on the crystal's structure and ground state.", "The gap in r²SCAN+rVV10 is typically 20 to 30% too narrow, by our tests.", "With spin–orbit coupling a gap in r²SCAN+rVV10 is usually too narrow, so it needn't be nearer the real one than the gap without."], "structure": {"cell": {"a": 4.894, "b": 6.948, "c": 24.544}, "sites": [["Ba", "2a", 0, 0, 0], ["Ba", "4i", 0, 0, 0.2014], ["Ba", "4i", 0, 0, 0.4066], ["Te", "4j", 0.5, 0, 0.0997], ["Te", "4j", 0.5, 0, 0.3032], ["Se", "2d", 0.5, 0, 0.5]], "relaxed_in": "r²SCAN+rVV10", "starting_structure": "a calculated one from the Alexandria database"}, "values": {"filled_shells": {"Ba 5p": {"electrons_per_atom": 6.0, "centre_eV": -12.49, "lower_mark_eV": -12.7, "upper_mark_eV": -12.0}, "Te 5s": {"electrons_per_atom": 1.9, "centre_eV": -9.27, "lower_mark_eV": -10.4, "upper_mark_eV": -9.1}, "Te 5p": {"electrons_per_atom": 5.4, "centre_eV": -0.96, "lower_mark_eV": -1.7, "upper_mark_eV": -0.4}, "Se 4p": {"electrons_per_atom": 5.5, "centre_eV": -1.15, "lower_mark_eV": -1.7, "upper_mark_eV": -0.7}}, "shares_within_0.3_eV_of_the_valence_band_top_percent": {"Te 5p": 84, "Ba 5d": 7, "Se 4p": 7, "the rest": 3}, "shares_within_0.3_eV_of_the_conduction_band_bottom_percent": {"Ba 5d": 95, "Te 5p": 2, "the rest": 3}, "shares_of_the_highest_filled_state_percent": {"Te 5p": 89, "Se 4p": 8, "Ba 5d": 1, "the rest": 3}, "shares_of_the_lowest_empty_state_percent": {"Ba 5d": 98, "the rest": 2}}, "ground_state": {"method": "r²SCAN+rVV10", "program": "our DFT code", "energy_above_hull_meV_per_atom": 12, "magnetic_order": "none"}, "notes_on_the_results": {"notes": ["The highest energy at which Ba 5p holds most of the states is −12.31 eV, and the next band begins 1.30 eV above that."]}, "run_times": {"this_property": ["Our DFT code, r²SCAN+rVV10 single point with density of states, 2 runs (10 atoms, 6×6×6 k-mesh, 12×12×12 k-mesh for the density of states): 64 to 74 s each on 16 vCPUs (AMD EPYC).", "Of these, the runs added for the analysis of the shells (methods run: r²SCAN+rVV10) used 17 vCPU-minutes.", "Of these, the runs added for the analysis of the band edges (methods run: r²SCAN+rVV10) used 20 vCPU-minutes.", "A calculation may also rest on runs that weren't added for it."]}}